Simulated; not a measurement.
{"material": "amorphous Al₀.₆Ti₀.₄O₁.₇ on InGaAs₂", "family": "amorphous insulators on silicon, germanium and other cubic channels", "design": {"channel": "InGaAs2", "host": "Al", "guest": "Ti", "share": 0.4, "nitrogen": 0}, "what": "one periodic stack of amorphous Al₀.₆Ti₀.₄O₁.₇ and InGaAs₂(001), with two interfaces", "formula": "Al36Ga24In24Ti24As40O114", "method": "A stack is periodic, with two abrupt interfaces on InGaAs₂(001), and has no native oxide, interlayer, hydrogen or fixed charge. Both of the channel's faces end in Ga and In. The insulator has just enough extra anions to take the electrons of the faces' cut bonds. The channel is an unstrained, ordered cell of eight atoms, and not a random alloy. The insulator was melted and quenched between the faces by the learned potential PET-MAD, with every mass set to 25 u, under restraints that keep the channel whole, its back bonds free of anions, the anions apart and the film unpolarised. Then r²SCAN relaxed it for up to about eight steps at one k-point, with the channel's inner planes held, and lined up the two sides by the potentials at their atoms. The insulator's edges are medians over 6 cells of the glass alone, which PET-MAD quenched and r²SCAN relaxed. They are from PBE0 with 1/ε∞ of exact exchange, in one snapshot of PET-MAD's zero-point and 300 K vibrations. The channel's edges are HSE06's at r²SCAN's lattice, with the valence edge raised as spin–orbit coupling raises r²SCAN's. The code is our DFT code, but for the channel's lattice and spin–orbit shift and the glass's ε∞, which are VASP's.", "check_against_measurements": {"summary": "This method failed its check, against internal photoemission from one group on 12 channels and photoemission from seven groups on silicon. Between channels, a change in the insulator's conduction edge over the channel's valence edge was 0.68 eV off (root mean square), where 0.5 was allowed and predicting no change gives 0.70. A change of insulator was 0.69 eV off for electrons, against 0.64, and 0.87 for holes, against 0.92. Without silica, both were about twice as far off as predicting no change. Against internal photoemission, the conduction edges of insulators other than silica lay 0.5 eV too low on silicon, on average, and 0.5 eV too high on germanium. Barriers for holes were 0.7 eV too high on average, and Al₂O₃'s and HfO₂'s on silicon 0.9 to 2.3 eV too high. Nine of the alloy channels weren't compared, SiGe among them. The channel's gap, which the barrier for electrons subtracts, is unchecked, as are the density, the permittivity and the bonds.", "properties": {}}, "caveats": ["The potential feels no long-range field, and it sets where the ions near the interface end up, and so the interface's dipole. Melting eight pairs again in r²SCAN moved their mean barriers by up to 0.7 eV, and the standard errors leave that out.", "A stack has a gap if r²SCAN gives it over 0.3 eV at its one k-point. The others are averaged in, and the mean is unsound if they are the majority.", "By our own rule, a cell is partly crystallised if its cations' strongest Bragg peak is over half a perfect crystal's. Glassy ones have 0.15 to 0.4 of it, and some lie between.", "The hybrid's gaps of these glasses can miss those of real films by about 2 eV either way. Silica's is 9.9 eV against a measured 8.9 (Afanas'ev and Stesmans, 2000)."], "against_photoemission": "This very pair wasn't compared. In the check's Al₂O₃ on InGaAs₂, the insulator's conduction edge over the channel's valence edge is 0.27 eV below one group's measured value, and the barrier for holes is 1.33 eV above what follows from that group's gap of the insulator. This design may miss by another amount.", "this_stack": {"electron_barrier_ev": 1.648, "hole_barrier_ev": 3.685, "r2scan_gap_at_one_k_point_ev": 0.943}, "mean_of_all_stacks": {"electron_barrier_ev": 2.024, "hole_barrier_ev": 3.308, "percent_with_a_gap": 100.0}, "partly_crystallised": false, "strongest_bragg_peak_of_the_cations": 0.217, "mean_atom_of_the_channel_faces": {"bonds_to_insulator_anions": 2.188, "bonds_to_insulator_cations": 0.312, "bonds_along_the_face": 0.0, "share_with_under_four_bonds": 0.0}, "largest_force_left_ev_angstrom": 0.11, "quench_ps": 14.1, "structure_from_learned_potential": {"lattice_angstrom": [[11.782, 0.0, 0.0], [0.0, 11.782, 0.0], [0.0, 0.0, 32.695]], "sites_fractional": [["Ga", 0.0029, 0.0028, 0.4442], ["In", 0.2672, 0.2849, 0.4477], ["Ga", 0.0188, 0.5406, 0.4494], ["In", 0.2482, 0.7588, 0.4595], ["Ga", 0.5347, 0.0346, 0.4441], ["In", 0.7264, 0.254, 0.4597], ["Ga", 0.4883, 0.4917, 0.4462], ["In", 0.7687, 0.7919, 0.4485], ["As", 0.116, 0.3912, 0.4055], ["As", 0.3894, 0.1397, 0.4052], ["As", 0.1326, 0.8816, 0.4044], ["As", 0.3846, 0.6399, 0.4093], ["As", 0.6164, 0.3754, 0.4044], ["As", 0.8838, 0.1452, 0.4094], ["As", 0.6195, 0.8841, 0.4022], ["As", 0.8826, 0.6377, 0.4046], ["Ga", 0.0016, 0.2552, 0.3616], ["In", 0.2592, 0.0089, 0.3598], ["Ga", 0.0067, 0.7561, 0.3608], ["In", 0.257, 0.5088, 0.3608], ["Ga", 0.5047, 0.2545, 0.3587], ["In", 0.7615, 0.0131, 0.361], ["Ga", 0.5023, 0.7528, 0.3607], ["In", 0.7536, 0.5035, 0.361], ["As", 0.1151, 0.125, 0.3153], ["As", 0.385, 0.375, 0.3153], ["As", 0.1151, 0.625, 0.3153], ["As", 0.385, 0.875, 0.3153], ["As", 0.6151, 0.125, 0.3153], ["As", 0.885, 0.375, 0.3153], ["As", 0.6151, 0.625, 0.3153], ["As", 0.885, 0.875, 0.3153], ["Ga", 0.0, 0.0, 0.2703], ["In", 0.25, 0.25, 0.2703], ["Ga", 0.0, 0.5, 0.2703], ["In", 0.25, 0.75, 0.2703], ["Ga", 0.5, 0.0, 0.2703], ["In", 0.75, 0.25, 0.2703], ["Ga", 0.5, 0.5, 0.2703], ["In", 0.75, 0.75, 0.2703], ["As", 0.1151, 0.375, 0.2252], ["As", 0.385, 0.125, 0.2252], ["As", 0.1151, 0.875, 0.2252], ["As", 0.385, 0.625, 0.2252], ["As", 0.6151, 0.375, 0.2252], ["As", 0.885, 0.125, 0.2252], ["As", 0.6151, 0.875, 0.2252], ["As", 0.885, 0.625, 0.2252], ["Ga", 0.0, 0.25, 0.1802], ["In", 0.25, 0.0, 0.1802], ["Ga", 0.0, 0.75, 0.1802], ["In", 0.25, 0.5, 0.1802], ["Ga", 0.5, 0.25, 0.1802], ["In", 0.75, 0.0, 0.1802], ["Ga", 0.5, 0.75, 0.1802], ["In", 0.75, 0.5, 0.1802], ["As", 0.1151, 0.125, 0.1351], ["As", 0.385, 0.375, 0.1351], ["As", 0.1151, 0.625, 0.1351], ["As", 0.385, 0.875, 0.1351], ["As", 0.6151, 0.125, 0.1351], ["As", 0.885, 0.375, 0.1351], ["As", 0.6151, 0.625, 0.1351], ["As", 0.885, 0.875, 0.1351], ["Ga", 0.9906, 0.0071, 0.093], ["In", 0.2591, 0.2437, 0.0918], ["Ga", 0.9921, 0.5059, 0.0921], ["In", 0.2497, 0.7501, 0.0902], ["Ga", 0.5015, 0.0081, 0.088], ["In", 0.74, 0.2589, 0.088], ["Ga", 0.5053, 0.4998, 0.0895], ["In", 0.7495, 0.7537, 0.0875], ["As", 0.1182, 0.3776, 0.0537], ["As", 0.408, 0.1534, 0.0422], ["As", 0.1129, 0.8894, 0.0518], ["As", 0.3974, 0.641, 0.0445], ["As", 0.601, 0.3742, 0.0413], ["As", 0.8746, 0.1191, 0.0457], ["As", 0.6301, 0.8995, 0.0412], ["As", 0.8987, 0.6349, 0.0435], ["Ga", 0.02, 0.2353, 0.0138], ["In", 0.2522, 0.0261, 0.0151], ["Ga", 0.0063, 0.7873, 0.9998], ["In", 0.2642, 0.4945, 0.0127], ["Ga", 0.4485, 0.2664, 0.9639], ["In", 0.7988, 0.9792, 0.9847], ["Ga", 0.4868, 0.807, 0.0011], ["In", 0.7285, 0.5289, 0.0097], ["O", 0.3036, 0.2737, 0.5925], ["Ti", 0.3961, 0.6326, 0.7765], ["O", 0.0766, 0.5678, 0.8093], ["O", 0.9716, 0.6023, 0.6508], ["O", 0.633, 0.6441, 0.5502], ["O", 0.0812, 0.6802, 0.4732], ["O", 0.1565, 0.2736, 0.9111], ["O", 0.415, 0.7072, 0.72], ["Ti", 0.0011, 0.0836, 0.5405], ["O", 0.0658, 0.8737, 0.5294], ["O", 0.9382, 0.3836, 0.6757], ["Ti", 0.4283, 0.9634, 0.5362], ["Al", 0.6254, 0.0198, 0.6028], ["O", 0.3515, 0.8859, 0.988], ["O", 0.9839, 0.6268, 0.9343], ["O", 0.661, 0.0576, 0.7393], ["O", 0.9286, 0.8447, 0.6439], ["Al", 0.87, 0.7122, 0.645], ["O", 0.9035, 0.0713, 0.9389], ["Al", 0.8502, 0.5827, 0.9203], ["O", 0.5478, 0.3711, 0.9403], ["O", 0.2715, 0.2601, 0.5122], ["Al", 0.203, 0.8688, 0.5482], ["Al", 0.5388, 0.7289, 0.6912], ["O", 0.1972, 0.8383, 0.6006], ["O", 0.1358, 0.7739, 0.965], ["O", 0.5206, 0.2751, 0.6242], ["Al", 0.1026, 0.6232, 0.6767], ["O", 0.3471, 0.7926, 0.8523], ["O", 0.9768, 0.2807, 0.9616], ["Ti", 0.6372, 0.5009, 0.7355], ["O", 0.4848, 0.4982, 0.766], ["Al", 0.7886, 0.6645, 0.5502], ["Ti", 0.1948, 0.8984, 0.6482], ["Al", 0.3688, 0.2857, 0.8444], ["O", 0.8777, 0.8302, 0.9765], ["Ti", 0.121, 0.1509, 0.6377], ["Al", 0.216, 0.8601, 0.8659], ["O", 0.2673, 0.4705, 0.5586], ["O", 0.9594, 0.1843, 0.6323], ["O", 0.6558, 0.1516, 0.5757], ["O", 0.6331, 0.8469, 0.6981], ["Al", 0.9697, 0.4816, 0.8333], ["Al", 0.3549, 0.3891, 0.5263], ["O", 0.256, 0.9452, 0.9102], ["Ti", 0.0342, 0.1603, 0.9373], ["O", 0.4587, 0.9587, 0.4844], ["O", 0.5912, 0.5152, 0.4871], ["O", 0.0224, 0.4388, 0.5813], ["O", 0.1198, 0.1187, 0.9827], ["Al", 0.6269, 0.6384, 0.6039], ["O", 0.5397, 0.8151, 0.9442], ["O", 0.0378, 0.1245, 0.8774], ["O", 0.7728, 0.6862, 0.6058], ["Ti", 0.9785, 0.7693, 0.5056], ["O", 0.0313, 0.8143, 0.771], ["Al", 0.0889, 0.6735, 0.7692], ["O", 0.8196, 0.3274, 0.5979], ["O", 0.6123, 0.486, 0.6001], ["O", 0.678, 0.581, 0.8139], ["O", 0.5419, 0.6812, 0.6425], ["O", 0.1176, 0.1409, 0.5769], ["O", 0.4234, 0.2548, 0.7844], ["O", 0.2699, 0.0639, 0.6403], ["O", 0.0712, 0.0004, 0.6511], ["Ti", 0.3286, 0.2061, 0.7444], ["O", 0.5865, 0.4435, 0.69], ["O", 0.203, 0.1412, 0.7672], ["O", 0.3011, 0.1581, 0.8601], ["O", 0.6963, 0.9943, 0.9258], ["Ti", 0.1416, 0.3617, 0.6975], ["O", 0.954, 0.659, 0.5473], ["O", 0.8567, 0.9964, 0.8048], ["Al", 0.1953, 0.488, 0.8344], ["O", 0.0595, 0.0754, 0.4895], ["O", 0.6593, 0.3568, 0.7693], ["O", 0.0686, 0.3926, 0.8546], ["O", 0.1281, 0.748, 0.8792], ["O", 0.2226, 0.5383, 0.8858], ["Al", 0.7002, 0.3655, 0.9324], ["O", 0.2879, 0.3097, 0.7068], ["Al", 0.7762, 0.1187, 0.9127], ["Al", 0.5876, 0.913, 0.9066], ["O", 0.7069, 0.3227, 0.5194], ["Ti", 0.5217, 0.4184, 0.6386], ["Ti", 0.2732, 0.165, 0.5564], ["O", 0.0905, 0.3549, 0.7482], ["O", 0.7906, 0.4734, 0.9515], ["O", 0.8235, 0.6803, 0.6958], ["O", 0.8007, 0.1481, 0.862], ["Al", 0.9324, 0.9249, 0.7636], ["Ti", 0.2397, 0.4007, 0.9259], ["O", 0.5952, 0.6165, 0.9771], ["Ti", 0.9557, 0.35, 0.6189], ["O", 0.4835, 0.5819, 0.8909], ["O", 0.3667, 0.3689, 0.8938], ["O", 0.1764, 0.4987, 0.666], ["Al", 0.0473, 0.2026, 0.7564], ["O", 0.646, 0.1066, 0.4695], ["Ti", 0.6399, 0.4747, 0.5358], ["O", 0.0247, 0.0372, 0.7524], ["Ti", 0.1292, 0.6531, 0.9244], ["O", 0.5423, 0.9331, 0.571], ["O", 0.9239, 0.9926, 0.5775], ["O", 0.7991, 0.5139, 0.541], ["Ti", 0.1311, 0.2441, 0.8537], ["O", 0.5038, 0.3576, 0.8416], ["Al", 0.3444, 0.6455, 0.8769], ["O", 0.3501, 0.8805, 0.6719], ["Al", 0.9521, 0.5064, 0.5406], ["Al", 0.5243, 0.2348, 0.5723], ["Al", 0.5125, 0.4295, 0.8901], ["O", 0.3042, 0.805, 0.5171], ["O", 0.3236, 0.5754, 0.8224], ["O", 0.323, 0.3595, 0.9729], ["O", 0.7162, 0.801, 0.7834], ["Al", 0.6372, 0.7195, 0.8194], ["O", 0.2536, 0.9092, 0.7409], ["O", 0.4708, 0.9749, 0.8797], ["O", 0.8748, 0.5425, 0.8684], ["O", 0.2384, 0.6826, 0.758], ["O", 0.2715, 0.0017, 0.5482], ["O", 0.176, 0.5175, 0.9579], ["O", 0.8366, 0.0862, 0.6823], ["O", 0.7427, 0.9683, 0.6298], ["Al", 0.7511, 0.4867, 0.8439], ["O", 0.5994, 0.8031, 0.8647], ["O", 0.3763, 0.4646, 0.6323], ["O", 0.4118, 0.136, 0.9395], ["O", 0.8525, 0.4112, 0.8105], ["O", 0.6293, 0.6529, 0.7277], ["O", 0.0324, 0.5982, 0.7254], ["Ti", 0.1627, 0.981, 0.7739], ["Al", 0.9192, 0.2144, 0.6886], ["Al", 0.7715, 0.2396, 0.5581], ["O", 0.8016, 0.477, 0.7315], ["Al", 0.4754, 0.8663, 0.8386], ["O", 0.3668, 0.4232, 0.4732], ["O", 0.0732, 0.1983, 0.6976], ["Al", 0.3565, 0.0624, 0.8986], ["O", 0.1331, 0.3111, 0.6363], ["O", 0.8904, 0.2432, 0.742], ["Ti", 0.5889, 0.6687, 0.9274], ["O", 0.5522, 0.0371, 0.6515], ["O", 0.4033, 0.0973, 0.7162], ["O", 0.4931, 0.7342, 0.8005], ["O", 0.4953, 0.3618, 0.5441], ["O", 0.2452, 0.3468, 0.8234], ["O", 0.7319, 0.6707, 0.9117], ["O", 0.6713, 0.4281, 0.883], ["Ti", 0.4043, 0.0268, 0.6684], ["Al", 0.2853, 0.7801, 0.7168], ["O", 0.8891, 0.1814, 0.5334], ["O", 0.3112, 0.7059, 0.9259], ["O", 0.7272, 0.2283, 0.9413], ["O", 0.019, 0.2005, 0.8105], ["O", 0.1761, 0.9501, 0.8265], ["Al", 0.9233, 0.1092, 0.8384], ["Al", 0.7377, 0.7668, 0.7286], ["Ti", 0.9038, 0.9886, 0.6315], ["Al", 0.5228, 0.365, 0.7896], ["Ti", 0.2457, 0.4206, 0.6098], ["Al", 0.8108, 0.3533, 0.7635], ["O", 0.8173, 0.9021, 0.7293], ["O", 0.8078, 0.7571, 0.5084], ["O", 0.924, 0.8764, 0.463], ["O", 0.5649, 0.9576, 0.8065], ["Al", 0.9053, 0.5437, 0.6998], ["O", 0.4348, 0.1264, 0.5522], ["Ti", 0.7083, 0.9949, 0.6917], ["O", 0.9909, 0.4579, 0.4932], ["Al", 0.2698, 0.8323, 0.9485], ["Ti", 0.699, 0.9672, 0.7837], ["O", 0.1731, 0.7559, 0.6794]]}, "structure_after_r2scan": {"lattice_angstrom": [[11.782, 0.0, 0.0], [0.0, 11.782, 0.0], [0.0, 0.0, 32.695]], "sites_fractional": [["Ga", 0.992, 0.9825, 0.4446], ["In", 0.2575, 0.275, 0.4478], ["Ga", 0.0108, 0.5229, 0.4472], ["In", 0.239, 0.7442, 0.4588], ["Ga", 0.5238, 0.0228, 0.4446], ["In", 0.7175, 0.2326, 0.4623], ["Ga", 0.4735, 0.4789, 0.4455], ["In", 0.76, 0.7769, 0.448], ["As", 0.1123, 0.3824, 0.4037], ["As", 0.3839, 0.1342, 0.4058], ["As", 0.1267, 0.8714, 0.4048], ["As", 0.3823, 0.6349, 0.4091], ["As", 0.6111, 0.3635, 0.4063], ["As", 0.8797, 0.1354, 0.4113], ["As", 0.6165, 0.8793, 0.4022], ["As", 0.8771, 0.6285, 0.4038], ["Ga", 0.9963, 0.2489, 0.3612], ["In", 0.2534, 0.003, 0.3604], ["Ga", 0.0007, 0.7496, 0.3604], ["In", 0.2543, 0.5054, 0.3605], ["Ga", 0.4999, 0.2489, 0.3587], ["In", 0.7577, 0.0085, 0.3607], ["Ga", 0.4999, 0.7503, 0.36], ["In", 0.7457, 0.4951, 0.3613], ["As", 0.1151, 0.125, 0.3153], ["As", 0.385, 0.375, 0.3153], ["As", 0.1151, 0.625, 0.3153], ["As", 0.385, 0.875, 0.3153], ["As", 0.6151, 0.125, 0.3153], ["As", 0.885, 0.375, 0.3153], ["As", 0.6151, 0.625, 0.3153], ["As", 0.885, 0.875, 0.3153], ["Ga", 0.0, 0.0, 0.2703], ["In", 0.25, 0.25, 0.2703], ["Ga", 0.0, 0.5, 0.2703], ["In", 0.25, 0.75, 0.2703], ["Ga", 0.5, 0.0, 0.2703], ["In", 0.75, 0.25, 0.2703], ["Ga", 0.5, 0.5, 0.2703], ["In", 0.75, 0.75, 0.2703], ["As", 0.1151, 0.375, 0.2252], ["As", 0.385, 0.125, 0.2252], ["As", 0.1151, 0.875, 0.2252], ["As", 0.385, 0.625, 0.2252], ["As", 0.6151, 0.375, 0.2252], ["As", 0.885, 0.125, 0.2252], ["As", 0.6151, 0.875, 0.2252], ["As", 0.885, 0.625, 0.2252], ["Ga", 0.0, 0.25, 0.1802], ["In", 0.25, 0.0, 0.1802], ["Ga", 0.0, 0.75, 0.1802], ["In", 0.25, 0.5, 0.1802], ["Ga", 0.5, 0.25, 0.1802], ["In", 0.75, 0.0, 0.1802], ["Ga", 0.5, 0.75, 0.1802], ["In", 0.75, 0.5, 0.1802], ["As", 0.1151, 0.125, 0.1351], ["As", 0.385, 0.375, 0.1351], ["As", 0.1151, 0.625, 0.1351], ["As", 0.385, 0.875, 0.1351], ["As", 0.6151, 0.125, 0.1351], ["As", 0.885, 0.375, 0.1351], ["As", 0.6151, 0.625, 0.1351], ["As", 0.885, 0.875, 0.1351], ["Ga", 0.9972, 0.0008, 0.0912], ["In", 0.2572, 0.2444, 0.0904], ["Ga", 0.9939, 0.5014, 0.0914], ["In", 0.2503, 0.749, 0.0887], ["Ga", 0.5055, 0.0025, 0.0874], ["In", 0.7458, 0.2529, 0.0887], ["Ga", 0.5082, 0.4947, 0.0895], ["In", 0.7513, 0.7488, 0.087], ["As", 0.1096, 0.3672, 0.0506], ["As", 0.4053, 0.1445, 0.0409], ["As", 0.1199, 0.8877, 0.0472], ["As", 0.392, 0.6258, 0.0429], ["As", 0.5976, 0.3586, 0.0438], ["As", 0.87, 0.1068, 0.0459], ["As", 0.6214, 0.8852, 0.0393], ["As", 0.8922, 0.6218, 0.0423], ["Ga", 0.011, 0.2207, 0.0114], ["In", 0.2597, 0.02, 0.0027], ["Ga", 0.0016, 0.7717, 0.0019], ["In", 0.2579, 0.4791, 0.009], ["Ga", 0.4238, 0.227, 0.9667], ["In", 0.7874, 0.9607, 0.9863], ["Ga", 0.4758, 0.785, 0.9997], ["In", 0.7265, 0.5033, 0.0084], ["O", 0.2837, 0.2278, 0.5984], ["Ti", 0.3803, 0.5906, 0.774], ["O", 0.0581, 0.5279, 0.807], ["O", 0.9627, 0.5697, 0.6477], ["O", 0.6145, 0.6174, 0.5491], ["O", 0.0754, 0.6579, 0.4735], ["O", 0.1401, 0.2394, 0.9082], ["O", 0.3996, 0.67, 0.7188], ["Ti", 0.9829, 0.0722, 0.5404], ["O", 0.0567, 0.8363, 0.5311], ["O", 0.9377, 0.3643, 0.6767], ["Ti", 0.4114, 0.9321, 0.5315], ["Al", 0.6119, 0.9791, 0.6003], ["O", 0.3404, 0.8584, 0.9842], ["O", 0.9634, 0.5881, 0.9319], ["O", 0.6491, 0.0145, 0.7362], ["O", 0.9265, 0.8058, 0.6378], ["Al", 0.8602, 0.6762, 0.6412], ["O", 0.8868, 0.0439, 0.9383], ["Al", 0.8318, 0.5389, 0.9175], ["O", 0.5255, 0.3239, 0.9396], ["O", 0.2553, 0.2487, 0.5134], ["Al", 0.1931, 0.8455, 0.5487], ["Al", 0.5211, 0.6905, 0.6893], ["O", 0.1934, 0.808, 0.6004], ["O", 0.122, 0.7368, 0.9644], ["O", 0.5239, 0.2333, 0.6107], ["Al", 0.0908, 0.5906, 0.6746], ["O", 0.3278, 0.7553, 0.8499], ["O", 0.9594, 0.259, 0.959], ["Ti", 0.6217, 0.4555, 0.7307], ["O", 0.4701, 0.4568, 0.7619], ["Al", 0.7721, 0.6328, 0.5471], ["Ti", 0.1768, 0.8679, 0.6474], ["Al", 0.3509, 0.2462, 0.8424], ["O", 0.8743, 0.8165, 0.9781], ["Ti", 0.1173, 0.1239, 0.6321], ["Al", 0.196, 0.8217, 0.8641], ["O", 0.2536, 0.441, 0.5658], ["O", 0.9464, 0.1557, 0.6308], ["O", 0.6553, 0.1006, 0.5731], ["O", 0.6162, 0.8068, 0.698], ["Al", 0.9494, 0.4405, 0.8296], ["Al", 0.3344, 0.3788, 0.5262], ["O", 0.2368, 0.9052, 0.9085], ["Ti", 0.0153, 0.1361, 0.9357], ["O", 0.445, 0.931, 0.4798], ["O", 0.5789, 0.4904, 0.4861], ["O", 0.9892, 0.3984, 0.5773], ["O", 0.1054, 0.1037, 0.9809], ["Al", 0.6107, 0.6122, 0.6027], ["O", 0.53, 0.7755, 0.944], ["O", 0.0166, 0.0922, 0.8759], ["O", 0.7587, 0.6518, 0.6035], ["Ti", 0.9667, 0.7408, 0.5049], ["O", 0.0171, 0.7732, 0.7697], ["Al", 0.0747, 0.6335, 0.7672], ["O", 0.7932, 0.2932, 0.6067], ["O", 0.6008, 0.461, 0.5995], ["O", 0.6576, 0.5365, 0.814], ["O", 0.5217, 0.6589, 0.6392], ["O", 0.1058, 0.1156, 0.5751], ["O", 0.4033, 0.2188, 0.7812], ["O", 0.2567, 0.0277, 0.6399], ["O", 0.057, 0.974, 0.6461], ["Ti", 0.3075, 0.1715, 0.7413], ["O", 0.5838, 0.3869, 0.6858], ["O", 0.1855, 0.1028, 0.7653], ["O", 0.2891, 0.1169, 0.8586], ["O", 0.6809, 0.9556, 0.9237], ["Ti", 0.1122, 0.3312, 0.6977], ["O", 0.9348, 0.6235, 0.5445], ["O", 0.8402, 0.9533, 0.8022], ["Al", 0.1769, 0.4488, 0.8321], ["O", 0.0445, 0.0514, 0.4917], ["O", 0.6424, 0.3152, 0.7662], ["O", 0.0475, 0.3518, 0.8512], ["O", 0.1083, 0.7106, 0.8775], ["O", 0.2034, 0.5006, 0.8833], ["Al", 0.6791, 0.3248, 0.9332], ["O", 0.2619, 0.2759, 0.7055], ["Al", 0.7583, 0.0798, 0.9106], ["Al", 0.5743, 0.8714, 0.9052], ["O", 0.6658, 0.281, 0.5306], ["Ti", 0.5225, 0.3667, 0.633], ["Ti", 0.2717, 0.1418, 0.5541], ["O", 0.0684, 0.3152, 0.7489], ["O", 0.7737, 0.4327, 0.9505], ["O", 0.8107, 0.6428, 0.692], ["O", 0.7824, 0.1072, 0.8597], ["Al", 0.9181, 0.8823, 0.7611], ["Ti", 0.2224, 0.3663, 0.9239], ["O", 0.5831, 0.57, 0.9745], ["Ti", 0.9374, 0.3219, 0.6198], ["O", 0.4639, 0.5397, 0.8898], ["O", 0.3484, 0.3286, 0.892], ["O", 0.169, 0.4673, 0.6657], ["Al", 0.0307, 0.1601, 0.7538], ["O", 0.617, 0.1018, 0.4768], ["Ti", 0.6159, 0.451, 0.5358], ["O", 0.0098, 0.9945, 0.749], ["Ti", 0.1079, 0.6186, 0.9231], ["O", 0.5162, 0.9021, 0.5701], ["O", 0.9044, 0.9719, 0.5733], ["O", 0.7774, 0.4795, 0.5373], ["Ti", 0.1099, 0.2063, 0.8511], ["O", 0.486, 0.3185, 0.8392], ["Al", 0.3264, 0.606, 0.8749], ["O", 0.3313, 0.8492, 0.6744], ["Al", 0.9301, 0.4721, 0.5362], ["Al", 0.5374, 0.2068, 0.5557], ["Al", 0.4935, 0.387, 0.889], ["O", 0.2993, 0.7895, 0.5174], ["O", 0.3064, 0.5352, 0.82], ["O", 0.304, 0.3312, 0.9716], ["O", 0.699, 0.7538, 0.7812], ["Al", 0.6186, 0.6756, 0.8182], ["O", 0.2486, 0.8664, 0.7472], ["O", 0.4543, 0.9356, 0.8798], ["O", 0.8556, 0.4954, 0.8661], ["O", 0.2232, 0.6405, 0.7556], ["O", 0.2595, 0.9801, 0.5481], ["O", 0.1605, 0.4858, 0.9556], ["O", 0.8254, 0.0339, 0.6777], ["O", 0.7278, 0.9162, 0.6265], ["Al", 0.731, 0.4394, 0.8424], ["O", 0.5805, 0.762, 0.8632], ["O", 0.3768, 0.4124, 0.6376], ["O", 0.3628, 0.0941, 0.9441], ["O", 0.8326, 0.3674, 0.8075], ["O", 0.6144, 0.6083, 0.7226], ["O", 0.0195, 0.5605, 0.7231], ["Ti", 0.1469, 0.9433, 0.7739], ["Al", 0.9073, 0.158, 0.6855], ["Al", 0.7594, 0.2071, 0.5645], ["O", 0.7868, 0.4401, 0.7294], ["Al", 0.4581, 0.8274, 0.8373], ["O", 0.3465, 0.4196, 0.4737], ["O", 0.0578, 0.1626, 0.6965], ["Al", 0.3364, 0.0216, 0.8978], ["O", 0.1126, 0.284, 0.6363], ["O", 0.8707, 0.2003, 0.7368], ["Ti", 0.572, 0.6268, 0.926], ["O", 0.5456, 0.9968, 0.6514], ["O", 0.3872, 0.0648, 0.7128], ["O", 0.4754, 0.6909, 0.799], ["O", 0.472, 0.3469, 0.5423], ["O", 0.2271, 0.3075, 0.8221], ["O", 0.7149, 0.6285, 0.9094], ["O", 0.6522, 0.3843, 0.8829], ["Ti", 0.3919, 0.9902, 0.6664], ["Al", 0.2711, 0.7457, 0.7166], ["O", 0.8779, 0.1796, 0.5342], ["O", 0.295, 0.6687, 0.9237], ["O", 0.708, 0.1869, 0.9405], ["O", 0.9995, 0.1557, 0.8074], ["O", 0.1497, 0.9165, 0.8269], ["Al", 0.9044, 0.0677, 0.8362], ["Al", 0.7226, 0.7226, 0.7262], ["Ti", 0.8882, 0.9481, 0.6273], ["Al", 0.506, 0.3255, 0.7871], ["Ti", 0.242, 0.3826, 0.6158], ["Al", 0.7944, 0.312, 0.7595], ["O", 0.802, 0.8569, 0.7279], ["O", 0.7932, 0.7321, 0.5077], ["O", 0.9142, 0.8575, 0.4653], ["O", 0.5513, 0.9144, 0.8046], ["Al", 0.8924, 0.5076, 0.6971], ["O", 0.4267, 0.1052, 0.543], ["Ti", 0.6876, 0.9507, 0.6876], ["O", 0.9726, 0.4324, 0.4884], ["Al", 0.2553, 0.7945, 0.9472], ["Ti", 0.6839, 0.9209, 0.7801], ["O", 0.1563, 0.726, 0.6797]]}, "definitions": "The barrier for holes is the channel's valence edge less the insulator's, and that for electrons is the insulator's conduction edge less the channel's. By our own rule, the glass's valence edge passes over one filled level for every 20 anions, which in oxides usually puts it 0.2 to 0.7 eV under the highest, and with nitrogen can put it further. Its conduction edge passes over up to as many empty levels that are spread over fewer than ten atoms.", "run_times": ["r²SCAN and HSE06 on the channel's crystal in our DFT code (8 atoms): 279 s on 16 vCPUs (AMD EPYC).", "melt, quench and vibrations of the glass with PET-MAD, 6 runs (116 atoms): 2,642 to 3,675 s each on 4 vCPUs (AMD EPYC).", "r²SCAN relaxation of the glass in our DFT code, 6 runs (116 atoms): 158 to 396 s each on 16 vCPUs (AMD EPYC, Intel Xeon).", "levels of the glass in our DFT code, once with HSE06 and twice with dielectric-dependent PBE0, 6 runs (116 atoms): 231 to 496 s each on 16 vCPUs (AMD EPYC, Intel Xeon).", "melt and quench of the insulator on the channel with PET-MAD, 10 runs (262 atoms): 639 to 1,589 s each on 16 vCPUs (AMD EPYC, Intel Xeon).", "r²SCAN relaxation of the stack in our DFT code, 10 runs (262 atoms): 329 to 545 s each on 16 vCPUs (AMD EPYC)."]}